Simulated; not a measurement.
{"formula": "As2S3", "space_group": "P2_1/c", "property": "point defect", "of": {"defect": "interstitial As"}, "method": {"name": "HSE06 supercell at one k-point, with the atoms held where r²SCAN+rVV10 left them after a search in PBEsol, and corrected for its size", "program": "VASP 6.6.1, with our DFT code for the band gap and the permittivities, and pydefect 0.10.1 for the correction", "known_error": "This sort of defect wasn't checked systematically, but donors' levels deeper than 0.1 eV were 0.3 eV from measured ones on average, and anion vacancies' 0.5 eV."}, "notes": ["Charges from +3 to +1 were calculated, in a supercell of 60 atoms whose images lie 9.6 Å apart. There, at one mean-value k-point, away from Γ, VASP relaxed 14 defect structures with PBEsol, and then, with r²SCAN+rVV10, the best at each charge that the defect held. A relaxation stops, often at its first step in the second functional, once it is predicted to gain under 4 meV more in the first or 8 meV in the second, and that gain is counted. One that runs out of steps may have up to 50 meV left. The size correction (after Kumagai and Oba) uses a static permittivity of 5.7 to 12.7 by axis.", "Each charge's spin was chosen in PBEsol, at a k-point that splits degenerate levels, so a higher one may be the true one. Only its likeliest places were calculated, so a lower one may have been missed. Only the nearest neighbours are listed, so longer bonds may be left out.", "The remaining notes are on the crystal's structure and ground state.", "The gap in r²SCAN+rVV10 is typically 20 to 30% too narrow, by our tests."], "caution": "Some of these results are doubtful; see the notes after them.", "structure": {"cell": {"a": 4.28, "b": 9.634, "c": 12.196, "beta": 110.07}, "sites": [["As", "4e", 0.0992, 0.3075, 0.2342], ["As", "4e", 0.3762, 0.179, 0.0129], ["S", "4e", 0.0569, 0.7061, 0.1224], ["S", "4e", 0.1672, 0.1028, 0.1517], ["S", "4e", 0.3865, 0.6222, 0.9007]], "relaxed_in": "r²SCAN+rVV10", "starting_structure": "a measured one from the Crystallography Open Database"}, "values": {"host_band_gap_eV": 2.72, "stable_charges": [3, 2, 1, 0], "further_charges_may_be_stable": true, "transition_levels": [{"charges": "+3/+2", "above_valence_band_eV": 0.57, "below_conduction_band_eV": 2.15}, {"charges": "+2/+1", "above_valence_band_eV": 0.62, "below_conduction_band_eV": 2.1}, {"charges": "+1/0", "above_valence_band_eV": 2.53, "below_conduction_band_eV": 0.19, "kind": "shallow donor"}]}, "ground_state": {"method": "r²SCAN+rVV10", "program": "our DFT code", "energy_above_hull_meV_per_atom": 0, "magnetic_order": "none"}, "notes_on_the_results": {"notes": ["From another starting structure this defect rearranged the whole cell, so a lower form exists, its energies are upper limits, and its levels may be wrong.", "VASP then ran HSE06 on three of the defect's structures and on the perfect cell, with the atoms held. Those are the states that were stable in r²SCAN or might become so, and the hybrid hasn't tested any other charge. The valence-band top is the perfect cell's highest level, moved by r²SCAN's step from its k-point to the true top, and the gap of 2.7 eV is HSE06's by our DFT code.", "As the Fermi level rises through the gap, the defect's charge goes from +3 to +2, then +1, then 0. (+3/+2) lies 0.57 eV above the valence-band top and 2.15 eV below the conduction-band bottom. (+2/+1) lies 0.62 eV above the valence-band top and 2.10 eV below the conduction-band bottom. (+1/0) is shallow: no supercell had that charge, and a hydrogen-like model with a calculated band mass of 1.1 free-electron masses binds it by roughly 0.19 eV. No negative state was found to be stable in the gap.", "Counting from the valence-band top, the study from r²SCAN+rVV10's energies, in the same gap, has (+3/+2) at 0.62 eV; (+2/+1) at 0.82 eV; (+1/0) shallow, about 0.19 eV from the conduction-band bottom by a hydrogen-like model.", "At a charge of +3, it has 6 S at 2.54 to 2.67 Å. At a charge of +2, with one unpaired electron and 59% of the atoms' spin on one As, it has 6 S at 2.53 to 2.92 Å. At a charge of +1, it has 2 S at 2.21 to 2.32 Å and 1 As at 2.50 Å, and one As atom has moved 1.3 Å off its site.", "No run was made at a charge of 0, so a deeper state there isn't ruled out. No run was made at a negative charge, since the search stops where PBEsol shows no level of the defect's own for more electrons, so such a state isn't ruled out.", "A shallow level's depth isn't the hybrid's own, since the model takes its mass and permittivity from the study in r²SCAN. The charge +2 is stable by only 0.03 eV, which is within this method's error, so it may not be stable at all. HSE06 often makes so wide a gap too narrow, by a few tenths of an eV or, in the widest, by over 2 eV, so levels may lie further from one edge or both than is given, and one just inside the true gap may be missed.", "The remark that a lower form exists rests on a run at a charge of +5, beyond the charges that were calculated here. So a further charge may be stable, but that doesn't show a lower form at any of these."]}, "run_times": {"this_property": ["Our DFT code, r²SCAN single point (20 atoms, 20 k-points): 9 s on 4 vCPUs (AMD EPYC).", "Our DFT code, r²SCAN single point (20 atoms, 84 k-points): 10 s on 16 vCPUs (AMD EPYC).", "Our DFT code, r²SCAN single point with band energies, 4 runs (20 atoms): from 6 s (20 k-points, bands at 37 k-points) to 14 s (20 k-points, bands at 72 k-points) on 16 vCPUs (AMD EPYC), summing to 38 s.", "Our DFT code, HSE06 single point with band energies (20 atoms, 24 k-points, bands at 1 k-point): 3.0 min on 16 vCPUs (AMD EPYC).", "Our DFT code, r²SCAN DFPT Γ-point phonons, permittivity and Born charges with their ground state (20 atoms, 45 k-points, 45-point k-mesh for the density and further k-points of its own for the field's response): 2.1 min on 16 vCPUs (AMD EPYC).", "pydefect, finite-size charge corrections, 20 runs: 2 to 3 s each on 4 vCPUs, summing to 56 s.", "Its runs, timed or not, include those on the perfect crystal, and the semilocal search for the defect's structures."]}}